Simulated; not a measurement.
{"formula": "Ga5I4Br", "space_group": "I4", "property": "refractive index and optical absorption", "method": {"name": "r²SCAN+rVV10 by independent particles, moved to HSE06's gap, without excitons, local fields, phonons or spin–orbit coupling", "program": "dft", "known_error": "In our tests on 54 crystals with direct gaps over 1.2 eV, it missed the refractive index measured below the gap by 3% on average, while Abbe numbers were about a quarter too high, and absorption near the edge was often only half the measured."}, "notes": ["If p, d or f levels of I form a band edge, spin–orbit coupling mixes them, which can brighten a weak or forbidden transition, though not one that parity forbids.", "The onsets share the error of HSE06's gap. In our tests on 31 oxides and halides of Zn, Cd, Ga, In, Ge, Sn or Sb, HSE06's gap was nearly always narrower than the measured one, by 0.55 eV on average.", "Coordinates of k are in the reciprocal axes of the conventional cell.", "The remaining notes are on the crystal's structure and ground state.", "The gap of a halide in r²SCAN+rVV10 is typically 25 to 35% too narrow, by our tests."], "caution": "Some of these results are doubtful; see the notes after them.", "values": {"refractive_index_at_long_wavelengths": 2.81, "electronic_permittivity": 7.88, "refractive_index_at_589_nm": 3.28, "refractive_index_at_589_nm_by_polarisation": {"across c": 3.28, "along c": 3.27}, "birefringence_at_long_wavelengths": 0.001, "birefringence_at_589_nm": 0.008, "abbe_number": null, "onset_of_direct_absorption_at_1_per_μm_eV": 1.89, "onset_above_band_gap_eV": 0.08, "onset_of_direct_absorption_at_10_per_μm_eV": 2.7, "direct_absorption_at_589_nm_per_μm": 2.1, "efficiency_of_an_ideal_solar_cell_0.5_μm_thick_by_direct_absorption_percent": 23.3}, "structure": {"cell": {"a": 10.177, "c": 6.463}, "sites": [["Ga", "2a", 0, 0, 0], ["Ga", "8c", 0.0969, 0.2901, 0.4937], ["I", "8c", 0.0933, 0.3039, 0.9975], ["Br", "2a", 0, 0, 0.4549]], "relaxed_in": "r²SCAN+rVV10", "starting_structure": "a calculated one from the Alexandria database"}, "ground_state": {"method": "r²SCAN+rVV10", "program": "dft", "energy_above_hull_meV_per_atom": 120, "magnetic_order": "none"}, "notes_on_the_results": {"notes": ["Every transition is moved up by 0.34 eV, which makes the least direct gap 1.81 eV, as in HSE06. That is also its band gap.", "The transition across r²SCAN+rVV10's least direct gap, at the zone-boundary point k = (0.5, 0, 0.5), is weak: its Kane energy 2|p|²/m is 0.95 eV, as a mean over polarisations (1.1 across c and 0.71 along c). The first transition at that point whose mean Kane energy is 1 eV or more lies 0.92 eV higher.", "The polarisations' onsets lie close together: their spread, from where one reaches 1 per μm to where all do, is 0.07 eV.", "Up to 9 eV, the mean ε₂, smoothed by 0.1 eV, has peaks of 16 at 3.8 eV and 4.1 at 8.2 eV.", "Light of 589 nm lies above the direct gap, so the index there is the real part of a complex one, which we haven't tested and which can change fast with the wavelength. The mean index rises by 0.3967 from 656 to 486 nm, for an Abbe number of 5.7, which doesn't count, since the crystal absorbs at or near those wavelengths.", "Sunlight (AM1.5G) offers 19.3 mA/cm² above the band gap of 1.81 eV, of which a film 500 nm thick on a mirror, with no reflection at its front, absorbs 16.7. With only the radiative loss of a perfect absorber with that gap, a film's efficiency would be 23.3%.", "Spin–orbit coupling, which is left out, narrows the least direct gap by 0.05 eV, and may move the onsets by as much."]}, "run_times": {"this_property": ["HSE06 single point with band energies (10 atoms, 45 k-points, bands at 2 k-points): 80 s on 16 vCPUs (Intel Xeon).", "r²SCAN+rVV10 single point with independent-particle optics (10 atoms, 48 k-points, 12-point k-mesh for the optics, 128 bands, k·p interpolation between the k-points): 1.8 min on 4 vCPUs (Intel Xeon).", "r²SCAN+rVV10 single point with independent-particle optics (10 atoms, 48 k-points, 1 k-point for the optics, 17 empty bands): 82 s on 4 vCPUs (Intel Xeon).", "Together these used 34 vCPU-minutes."]}}